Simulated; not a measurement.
{"series": "Ions by the loss of X from HfIX, in the gas", "what_changes": "the ligand X", "about": "These values are gathered from the members' own records, and the series may have further members that aren't given here. A pair of members is compared in the methods that have both. The methods disagree on it if two put it in opposite orders, each by more than any stated margin, and it's otherwise too close to tell if one is within that margin. Signs are counted likewise. A percentage is null where the mean size is within the margin. Agreement between methods doesn't show that they're right.", "quantities": [{"quantity": "the threshold at 0 K of dissociative attachment, with the electron on what is lost, in eV", "methods_and_checks": ["A threshold is the least energy that an electron has to bring for the parts at rest, with no barrier or resonance calculated, and a negative one means that the step gives out energy. Single points in PySCF, in a triple-zeta basis with diffuse functions (quadruple zeta for CCSD(T)), on ωB97X-D3(BJ) structures, with a shared spin–orbit shift and, unless the value is vertical, zero-point energy. A member may never have been made. Each ion has the lowest form that any start reached. Other isomers weren't searched for, and may lie lower. Thresholds of attachment aren't checked against measurements."], "members": [{"member": "e⁻ + HfI2 → HfI + I⁻ (X = I)", "note": "In ωB97M-V, HfI2 is a mixture of spins (⟨S²⟩ is 0.25, against 0.00 for a pure singlet), and no energy is corrected for that. In the reference determinant of B2GP-PLYP-D3(BJ), HfI is a mixture of spins (⟨S²⟩ is 1.01, against 0.75 for a pure doublet), which makes B2GP-PLYP-D3(BJ) less sure.", "ωB97M-V": 0.8, "PBE0-D3(BJ)": 0.9, "r²SCAN-D4": 0.96, "B2GP-PLYP-D3(BJ)": 1.02, "CCSD(T)": 0.75}, {"member": "e⁻ + HfI(NMe2) → HfI + NMe2⁻ (X = NMe2, dimethylamido)", "note": "In the reference determinant of B2GP-PLYP-D3(BJ), HfI is a mixture of spins (⟨S²⟩ is 1.01, against 0.75 for a pure doublet), which makes B2GP-PLYP-D3(BJ) less sure.", "ωB97M-V": 3.64, "PBE0-D3(BJ)": 3.74, "r²SCAN-D4": 3.74, "B2GP-PLYP-D3(BJ)": 3.85, "CCSD(T)": 3.74}], "agreement": {"margin": 0.05, "all methods": {"on_each_member's_sign": {"agree": 2, "disagree": 0}, "on_each_pair's_order": {"agree": 1, "disagree": 0}}, "PBE0-D3(BJ) against ωB97M-V": {"on_each_member's_sign": {"agree": 2, "disagree": 0}, "on_each_pair's_order": {"agree": 1, "disagree": 0}, "mean_difference": 0.1, "mean_absolute_difference_as_percent_of_the_mean_size": 4.5, "mean_absolute_difference_in_changes_between_members_as_percent_of_their_mean_size": 0.0}, "r²SCAN-D4 against ωB97M-V": {"on_each_member's_sign": {"agree": 2, "disagree": 0}, "on_each_pair's_order": {"agree": 1, "disagree": 0}, "mean_difference": 0.13, "mean_absolute_difference_as_percent_of_the_mean_size": 5.9, "mean_absolute_difference_in_changes_between_members_as_percent_of_their_mean_size": 2.1}, "B2GP-PLYP-D3(BJ) against ωB97M-V": {"on_each_member's_sign": {"agree": 2, "disagree": 0}, "on_each_pair's_order": {"agree": 1, "disagree": 0}, "mean_difference": 0.215, "mean_absolute_difference_as_percent_of_the_mean_size": 9.7, "mean_absolute_difference_in_changes_between_members_as_percent_of_their_mean_size": 0.4}, "CCSD(T) against ωB97M-V": {"on_each_member's_sign": {"agree": 2, "disagree": 0}, "on_each_pair's_order": {"agree": 1, "disagree": 0}, "mean_difference": 0.025, "mean_absolute_difference_as_percent_of_the_mean_size": 3.4, "mean_absolute_difference_in_changes_between_members_as_percent_of_their_mean_size": 5.3}}}, {"quantity": "the threshold at 0 K of dissociative ionisation, in eV", "methods_and_checks": ["A threshold is the least energy that an electron has to bring for the parts at rest, with no barrier or resonance calculated, and a negative one means that the step gives out energy. Single points in PySCF, in a triple-zeta basis with diffuse functions (quadruple zeta for CCSD(T)), on ωB97X-D3(BJ) structures, with a shared spin–orbit shift and, unless the value is vertical, zero-point energy. A member may never have been made. Each ion has the lowest form that any start reached. Other isomers weren't searched for, and may lie lower. The check that follows covers only the members that are marked as within it. On 16 measured thresholds of dissociative ionisation (of halomethanes, three hydrides and three carbonyls), ωB97M-V is off by a mean of 0.25 eV (2.1%), which passes the limit of 3% that was set beforehand, as do its trends."], "members": [{"member": "e⁻ + HfI2 → HfI⁺ + I + 2 e⁻ (X = I)", "note": "The spin–orbit shift, which is only rough for a transition metal's ions, is 0.33 eV for this value. In ωB97M-V, HfI2 is a mixture of spins (⟨S²⟩ is 0.25, against 0.00 for a pure singlet), and no energy is corrected for that. Its own record has more doubts.", "ωB97M-V": 10.57, "PBE0-D3(BJ)": 10.6, "r²SCAN-D4": 10.6, "B2GP-PLYP-D3(BJ)": 10.68, "CCSD(T)": 10.57}, {"member": "e⁻ + HfI(NMe2) → HfI⁺ + NMe2 + 2 e⁻ (X = NMe2, dimethylamido)", "note": "In ωB97M-V, HfI⁺ is a mixture of spins (⟨S²⟩ is 0.43, against 0.00 for a pure singlet), and no energy is corrected for that.", "ωB97M-V": 10.95, "PBE0-D3(BJ)": 10.86, "r²SCAN-D4": 10.79, "B2GP-PLYP-D3(BJ)": 11.07, "CCSD(T)": 11.13}], "agreement": {"margin": 0.05, "all methods": {"on_each_member's_sign": {"agree": 2, "disagree": 0}, "on_each_pair's_order": {"agree": 1, "disagree": 0}}, "PBE0-D3(BJ) against ωB97M-V": {"on_each_member's_sign": {"agree": 2, "disagree": 0}, "on_each_pair's_order": {"agree": 1, "disagree": 0}, "mean_difference": -0.03, "mean_absolute_difference_as_percent_of_the_mean_size": 0.6, "mean_absolute_difference_in_changes_between_members_as_percent_of_their_mean_size": 31.6}, "r²SCAN-D4 against ωB97M-V": {"on_each_member's_sign": {"agree": 2, "disagree": 0}, "on_each_pair's_order": {"agree": 1, "disagree": 0}, "mean_difference": -0.065, "mean_absolute_difference_as_percent_of_the_mean_size": 0.9, "mean_absolute_difference_in_changes_between_members_as_percent_of_their_mean_size": 50.0}, "B2GP-PLYP-D3(BJ) against ωB97M-V": {"on_each_member's_sign": {"agree": 2, "disagree": 0}, "on_each_pair's_order": {"agree": 1, "disagree": 0}, "mean_difference": 0.115, "mean_absolute_difference_as_percent_of_the_mean_size": 1.1, "mean_absolute_difference_in_changes_between_members_as_percent_of_their_mean_size": 2.6}, "CCSD(T) against ωB97M-V": {"on_each_member's_sign": {"agree": 2, "disagree": 0}, "on_each_pair's_order": {"agree": 1, "disagree": 0}, "mean_difference": 0.09, "mean_absolute_difference_as_percent_of_the_mean_size": 0.8, "mean_absolute_difference_in_changes_between_members_as_percent_of_their_mean_size": 47.4}}}, {"quantity": "the threshold at 0 K of dissociative attachment, with the electron on what remains, in eV", "methods_and_checks": ["A threshold is the least energy that an electron has to bring for the parts at rest, with no barrier or resonance calculated, and a negative one means that the step gives out energy. Single points in PySCF, in a triple-zeta basis with diffuse functions (quadruple zeta for CCSD(T)), on ωB97X-D3(BJ) structures, with a shared spin–orbit shift and, unless the value is vertical, zero-point energy. A member may never have been made. Each ion has the lowest form that any start reached. Other isomers weren't searched for, and may lie lower. Thresholds of attachment aren't checked against measurements."], "members": [{"member": "e⁻ + HfI2 → HfI⁻ + I (X = I)", "note": "The spin–orbit shift, which is only rough for a transition metal's ions, is 0.39 eV for this value. In ωB97M-V, HfI2 is a mixture of spins (⟨S²⟩ is 0.25, against 0.00 for a pure singlet), and no energy is corrected for that.", "ωB97M-V": 2.92, "PBE0-D3(BJ)": 2.94, "r²SCAN-D4": 2.95, "B2GP-PLYP-D3(BJ)": 3.11, "CCSD(T)": 2.87}, {"member": "e⁻ + HfI(NMe2) → HfI⁻ + NMe2 (X = NMe2, dimethylamido)", "ωB97M-V": 3.3, "PBE0-D3(BJ)": 3.21, "r²SCAN-D4": 3.14, "B2GP-PLYP-D3(BJ)": 3.5, "CCSD(T)": 3.43}], "agreement": {"margin": 0.05, "all methods": {"on_each_member's_sign": {"agree": 2, "disagree": 0}, "on_each_pair's_order": {"agree": 1, "disagree": 0}}, "PBE0-D3(BJ) against ωB97M-V": {"on_each_member's_sign": {"agree": 2, "disagree": 0}, "on_each_pair's_order": {"agree": 1, "disagree": 0}, "mean_difference": -0.035, "mean_absolute_difference_as_percent_of_the_mean_size": 1.8, "mean_absolute_difference_in_changes_between_members_as_percent_of_their_mean_size": 28.9}, "r²SCAN-D4 against ωB97M-V": {"on_each_member's_sign": {"agree": 2, "disagree": 0}, "on_each_pair's_order": {"agree": 1, "disagree": 0}, "mean_difference": -0.065, "mean_absolute_difference_as_percent_of_the_mean_size": 3.1, "mean_absolute_difference_in_changes_between_members_as_percent_of_their_mean_size": 50.0}, "B2GP-PLYP-D3(BJ) against ωB97M-V": {"on_each_member's_sign": {"agree": 2, "disagree": 0}, "on_each_pair's_order": {"agree": 1, "disagree": 0}, "mean_difference": 0.195, "mean_absolute_difference_as_percent_of_the_mean_size": 6.3, "mean_absolute_difference_in_changes_between_members_as_percent_of_their_mean_size": 2.6}, "CCSD(T) against ωB97M-V": {"on_each_member's_sign": {"agree": 2, "disagree": 0}, "on_each_pair's_order": {"agree": 1, "disagree": 0}, "mean_difference": 0.04, "mean_absolute_difference_as_percent_of_the_mean_size": 2.9, "mean_absolute_difference_in_changes_between_members_as_percent_of_their_mean_size": 47.4}}}]}